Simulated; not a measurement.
{"formula": "Ca2TaN3", "space_group": "Cmc2_1", "property": "large polarons", "method": {"name": "r²SCAN, by Fröhlich's model and Feynman's solution of it, from the band masses, the Born charges and the vibrations at Γ", "program": "dft", "known_error": "In our tests on six simple semiconductors and halides, the electrons' coupling lay within 20% of the value that follows from measurements in five (listed by Devreese, arXiv:cond-mat/0004497) and was half of it in CuCl (whose measured phonon we took from memory), and holes, edges of d or f bands and compounds of Pb, Bi or Po weren't tested."}, "notes": ["Spin–orbit coupling is left out. Where an edge is made of the levels of Ta, other than s levels, it can change that carrier's mass severalfold, and the other values change with the mass.", "Masses are in electron masses, at the polar phonons' energy from each band edge, and α is the Fröhlich coupling. The model leaves out short-range forces, which can trap a carrier whatever its α.", "Here k is in the reciprocal vectors of the cell that is given.", "The remaining notes are on the crystal's structure and ground state.", "The gap in r²SCAN is typically 20 to 30% too narrow, by our tests.", "With spin–orbit coupling a gap in r²SCAN is usually too narrow, so it needn't be nearer the real one than the gap without."], "values": {"electron_frohlich_coupling": null, "electron_polaron_binding_meV": null, "electron_polaron_mass_m_e": null, "hole_frohlich_coupling": 2.75, "hole_polaron_binding_meV": 200, "hole_polaron_mass_m_e": 8.5, "mean_longitudinal_polar_phonon_meV": 70}, "structure": {"cell": {"a": 11.34, "b": 6.696, "c": 5.123}, "sites": [["Ca", "8b", 0.1648, 0.1637, 0], ["Ta", "4a", 0, 0.3408, 0.4668], ["N", "4a", 0, 0.3747, 0.0876], ["N", "8b", 0.1428, 0.1914, 0.5249]], "relaxed_in": "r²SCAN", "starting_structure": "a calculated one from the Alexandria database"}, "ground_state": {"method": "r²SCAN", "program": "dft", "energy_above_hull_meV_per_atom": 0, "magnetic_order": "none"}, "notes_on_the_results": {"notes": ["ε∞ is 5.01 and ε₀ is 10.5, and 1/ε∞ − 1/ε₀, as a mean over directions, is 0.103. The longitudinal polar modes that screen most lie between 31 and 100 meV. One mean stands for them only roughly.", "Electrons, at a point near k = (1, 0.25, 0): the conductivity mass is 1.1, and α uses ⟨√m⟩² = 1.2. Summed over the polar modes, α is 1.61, and with a mean phonon of 70 meV the length √(ħ/2mω) is 6.7 Å. The polaron is bound by 116 meV, and its mass is 1.6. With the band's anisotropy, the coupling adds to the polaron's mass, to first order, as α = 1.91 would in a round band. By direction and band, the masses run from about 0.58 to 2.2 or more, so one mass stands for them only roughly. The conductivity mass and the polaron's mass are unsure, since they depend on how the band is interpolated and averaged between the calculated directions. None of these numbers for the electrons counts as a value, since in r²SCAN another valley at a point near k = (0.17, 0, 0), or a flat stretch of the band, lies within 0.05 eV of their edge, and the model leaves that out.", "Holes, at a point near k = (0, 0.54, 0): the conductivity mass is 4.5, and α uses ⟨√m⟩² = 3.5. Summed over the polar modes, α is 2.75, and with a mean phonon of 70 meV the length √(ħ/2mω) is 3.9 Å. The polaron is bound by 200 meV, and its mass is 8.5. With the band's anisotropy, the coupling adds to the polaron's mass, to first order, as α = 3.12 would in a round band. By direction and band, the masses run from about 1.9 to 6.6 or more, so one mass stands for them only roughly. So heavy a carrier, with so short a length, may really be a small polaron, which this model doesn't describe.", "Each band within 0.12 eV of an edge is calculated out to 0.4 Å⁻¹ from it, and interpolated smoothly between the calculated directions. The conductivity mass is from the carriers' mean squared speed in those bands, by Boltzmann's weights. Their kT is set to two fifths of the phonons' energy, so that a parabolic band's current would be carried at that energy.", "For the coupling and the range of masses, a band is taken as a parabola in each direction, which understates α and the polaron's mass where it flattens further out. Where it doesn't reach the phonons' energy, the parabola is fitted where it comes nearest to that, and is rough. In the coupling, a split-off band counts by its Boltzmann factor at 300 K, or is left out if it's over 0.04 eV away and flat in some direction. A polaron's mass is the conductivity mass times the factor that Feynman's whole solution gives for the ellipsoid that best fits its band."]}, "run_times": {"this_property": ["r²SCAN DFPT Γ-point phonons, permittivity and Born charges with their ground state (12 atoms, 48 k-points, further k-points of its own for the field's response): 22 s on 16 vCPUs (AMD EPYC).", "r²SCAN single point with band energies, 2 runs (12 atoms, 48 k-points, bands at 98 k-points): 11 to 12 s each on 16 vCPUs (AMD EPYC).", "r²SCAN single point with band energies (12 atoms, 48 k-points, bands at 11 k-points): 11 s on 4 vCPUs (AMD EPYC).", "r²SCAN single point with band energies (12 atoms, 48 k-points, bands at 11 k-points): 19 s on 4 vCPUs (Intel Xeon).", "Together these used 14 vCPU-minutes."]}}